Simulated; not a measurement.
{"material": "amorphous Ge₂₆Si₂₃Te₅₁", "nominal_atomic_percent": {"Ge": 26.0, "Si": 23.0, "Te": 51.0}, "how_its_cells_were_made": "A learned potential (a NEP) cooled 6 melts of about 100 atoms (starting temperature 1200 K) at 0.7 K/ps, under 0.3 GPa, and another, PET-MAD, annealed them. VASP, in r²SCAN+rVV10 without spin, then relaxed each glass's atoms and volume at 0 K. The melts were cooled under a load, which was chosen to bring six trial glasses near their measured densities. So fast a quench leaves more disorder than a real glass has, and the composition may really crystallise or unmix.", "cell": "Number 5 of 6. One cell's values scatter about the glass's.", "atoms_in_the_cell": {"Ge": 26, "Si": 23, "Te": 51}, "structure": {"method": "A learned potential's quench, last relaxed in r²SCAN+rVV10 by our DFT code.", "cubic_cell_side_angstrom": 14.695, "positions_angstrom": {"Ge": [[4.3, 1.61, 4.15], [14.04, 14.47, 12.12], [5.89, 10.38, 6.13], [11.17, 2.81, 12.21], [9.05, 9.44, 4.86], [0.06, 2.25, 4.94], [1.76, 14.61, 11.5], [13.79, 4.03, 1.46], [13.55, 7.33, 10.54], [2.88, 6.56, 10.73], [10.72, 2.98, 4.84], [12.09, 0.82, 0.32], [4.78, 7.31, 9.07], [14.62, 8.62, 0.52], [2.31, 2.17, 7.6], [10.53, 10.84, 6.36], [4.46, 11.96, 7.6], [12.6, 14.31, 10.11], [7.7, 14.48, 4.87], [10.41, 6.76, 2.2], [13.52, 1.07, 6.83], [13.62, 5.56, 3.51], [3.64, 1.45, 12.39], [12.95, 9.84, 13.7], [2.09, 9.39, 1.79], [11.39, 12.72, 4.91]], "Si": [[14.08, 11.84, 7.12], [10.94, 12.58, 10.28], [4.04, 7.19, 14.03], [2.52, 12.73, 14.48], [2.83, 9.71, 4.19], [6.13, 5.13, 12.52], [4.51, 1.71, 6.53], [5.83, 3.34, 9.4], [10.1, 12.6, 12.46], [11.89, 10.52, 9.94], [13.24, 13.51, 14.22], [7.89, 11.85, 12.86], [5.67, 3.69, 7.09], [7.42, 4.22, 3.82], [8.29, 10.17, 9.37], [7.16, 1.95, 10.77], [1.45, 10.73, 7.03], [14.11, 13.92, 8.27], [11.65, 11.8, 14.04], [12.46, 10.22, 7.71], [10.27, 11.51, 1.26], [11.49, 1.75, 10.04], [12.13, 6.04, 13.58]], "Te": [[13.98, 12.53, 4.68], [7.78, 6.46, 2.74], [0.51, 4.76, 5.46], [1.83, 1.14, 3.35], [11.03, 9.81, 2.94], [10.08, 8.81, 10.45], [4.17, 5.72, 6.95], [3.6, 4.9, 12.95], [6.75, 5.62, 10.1], [6.31, 13.63, 13.67], [14.02, 10.44, 11.27], [7.46, 8.69, 7.51], [13.17, 7.81, 7.8], [4.02, 10.97, 0.8], [5.12, 8.69, 4.25], [2.69, 8.63, 12.49], [11.53, 5.36, 11.23], [1.91, 14.34, 8.8], [2.75, 10.08, 9.01], [6.07, 14.55, 7.22], [1.31, 8.51, 5.83], [4.98, 3.97, 3.21], [6.59, 7.24, 13.78], [14.62, 6.29, 13.88], [3.23, 0.39, 0.2], [14.21, 8.13, 3.13], [10.34, 13.65, 2.63], [5.62, 14.31, 3.16], [9.18, 12.36, 8.32], [3.21, 6.98, 1.67], [8.01, 4.19, 6.32], [10.96, 8.21, 13.99], [0.68, 5.49, 9.89], [5.61, 14.55, 11.12], [11.05, 0.25, 6.32], [12.81, 2.06, 3.16], [7.46, 3.05, 13.06], [0.3, 12.43, 1.02], [7.5, 11.65, 4.45], [8.87, 2.4, 2.91], [2.57, 12.2, 12.04], [6.5, 10.66, 11.07], [9.91, 0.26, 13.42], [11.2, 4.43, 0.64], [11.22, 5.81, 4.6], [12.83, 3.09, 8.34], [13.67, 2.22, 13.09], [9.07, 1.52, 9.14], [7.94, 10.81, 0.49], [3.36, 3.13, 9.88], [2.9, 12.11, 5.31]]}}, "density": {"method": "The volume that VASP's r²SCAN+rVV10 gave after the learned potential's quench.", "known_error": "It was about 4% under the measured density in 32 chalcogenide glasses and films.", "g_per_cm3": 4.73}, "thermal_conductivity": {"method": "Calculated by the harmonic theory of Allen and Feldman, in r²SCAN+rVV10 without spin, by our plane-wave PAW DFT code. That relaxed the cell's atoms again at its volume, to 0.003 eV/Å, and found its force constants by perturbation theory, at 300 eV and Γ. They were interpolated to 4×4×4 wavevectors. The long-ranged forces of the Born charges are left out in this cell, where the filled and empty levels at that k-point, which may be a defect's, lie within 0.5 eV, and the levels there are smeared by 0.05 eV. A mode's diffusivity sums its couplings to the others by the heat flux, and we gave that sum's delta function a Gaussian's standard deviation of 0.39 meV, which is four spacings of the lower half of the modes. The modes have Bose–Einstein statistics, and the structure is frozen at every temperature. Anharmonicity, the long free paths of sound waves, any electrons' heat and a film's interfaces are left out.", "known_error": "It usually reads low, and it failed its check on changes. For about 35 chalcogenide glasses and films at room temperature, it gave a median of about 0.75 of the measured value, and 0.6 to 1.15 for eight in ten. Most bulk selenides read about 0.7, as did Ge₂Sb₂Te₅, the best-measured film, while one laboratory's films and two Te-rich glasses mostly read high. It followed the changes among bulk Ge–Ga–Se glasses, but among like tellurides it did worse than assuming none. Other temperatures are unchecked, and many such glasses soften or crystallise below 600 K.", "at_300_k_w_per_m_k": 0.133, "along_x_y_and_z_at_300_k_w_per_m_k": [0.133, 0.122, 0.145], "by_temperature_w_per_m_k": {"100 K": 0.123, "150 K": 0.129, "200 K": 0.132, "250 K": 0.133, "300 K": 0.133, "400 K": 0.134, "500 K": 0.135, "600 K": 0.135}}, "run_times": ["r²SCAN+rVV10 relaxation, perturbation theory and Allen–Feldman sums in our DFT code (100 atoms): 850 s on 16 vCPUs (AMD EPYC)."]}